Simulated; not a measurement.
{"formula": "TlC6OF5", "space_group": "P-1", "property": "Bader charges", "method": {"name": "r²SCAN+rVV10, with Bader's analysis of the density", "program": "our DFT code", "known_error": "In our tests on over 100 crystals, our DFT code's and VASP's mean charges of an element differed by 0.01 e in the median, and by about 0.3 e at most, in perchlorates, where our DFT code's match a calculation with all the electrons."}, "notes": ["Sites are numbered by element in the order of the structure's list, and are given only where an element's atoms differ by 0.05 e or more.", "A Bader charge is not an oxidation state: in a salt it's usually smaller, and in an alloy it also counts how the atoms share the space.", "Our own script averages the atoms' charges, and gives any maximum of the density on a bond between two like atoms of a non-metal or metalloid to those atoms.", "The values leave out spin–orbit coupling.", "The remaining notes are on the crystal's structure and ground state.", "The gap in r²SCAN+rVV10 is typically 20 to 30% too narrow, by our tests."], "values": {"mean_charges_e": {"Tl": 0.84, "C": 0.63, "O": -1.23, "F": -0.68}, "charges_of_unlike_sites_e": {"C1": 0.61, "C2": 0.53, "C3": 0.64, "C4": 0.83, "C5": 0.61, "C6": 0.55}, "mean_basin_volumes_Å3": {"Tl": 31.3, "C": 7.7, "O": 14.1, "F": 14.6}}, "structure": {"cell": {"a": 4.161, "b": 8.913, "c": 9.683, "alpha": 109.17, "beta": 102.21, "gamma": 88.6}, "sites": [["Tl", "2i", 0.1975, 0.344, 0.3215], ["C", "2i", 0.0097, 0.8825, 0.3057], ["C", "2i", 0.0241, 0.2258, 0.6232], ["C", "2i", 0.2023, 0.1278, 0.8288], ["C", "2i", 0.2679, 0.3501, 0.6801], ["C", "2i", 0.4462, 0.2485, 0.8895], ["C", "2i", 0.4768, 0.3555, 0.8164], ["O", "2i", 0.2927, 0.454, 0.6127], ["F", "2i", 0.1715, 0.0232, 0.8979], ["F", "2i", 0.1918, 0.7869, 0.5063], ["F", "2i", 0.252, 0.9959, 0.3648], ["F", "2i", 0.2789, 0.5309, 0.1214], ["F", "2i", 0.3446, 0.7394, 0.9811]], "relaxed_in": "r²SCAN+rVV10", "starting_structure": "a measured one from the Crystallography Open Database"}, "ground_state": {"method": "r²SCAN+rVV10", "program": "our DFT code", "energy_above_hull_meV_per_atom": 357, "magnetic_order": "none"}, "notes_on_the_results": {"notes": ["The remaining notes are on the crystal's structure and ground state.", "Its volume ends 5% smaller than in the measured structure from which it began. The calculation leaves out thermal and zero-point expansion."]}, "run_times": {"this_property": ["Our DFT code, r²SCAN+rVV10 single point with Bader charges (26 atoms, 128 k-points): 30 s on 16 vCPUs (AMD EPYC)."]}}